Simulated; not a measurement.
{"formula": "Sr3SnO", "space_group": "Pm-3m", "property": "vacancy", "of": {"defect": "O vacancy", "charge": 0}, "method": {"name": "r²SCAN+rVV10 supercell, relaxed in a fixed cell", "program": "dft", "known_error": "In 25 pure metals the vacancy's energy was 0.3 eV from the measured one on average and up to 1.1 eV off, and O's in twelve oxides 0.8 eV and up to 1.9; no alloy or metallic compound was checked, and of magnetic compounds only two oxides, whose O vacancies were 0.3 and 0.9 eV too high."}, "notes": ["It is in a supercell of 50 atoms that repeats every 11.5 Å.", "Its cell was run without spin, so no moment was looked for.", "In the compound the chemical potential of O is at most its element's, and wherever it is lower, the vacancy costs less by as much.", "The values leave out spin–orbit coupling."], "caution": "The crystal's structure or ground state is in some doubt; see the notes after the results.", "structure": {"cell": {"a": 5.122}, "sites": [["Sr", "3c", 0, 0.5, 0.5], ["Sn", "1a", 0, 0, 0], ["O", "1b", 0.5, 0.5, 0.5]], "relaxed_in": "r²SCAN+rVV10", "starting_structure": "a calculated one from the Materials Project"}, "values": {"formation_energy_with_its_atom_put_in_its_element_eV": 7.13, "the_same_with_no_atom_moved_eV": 7.3, "element_as": "O₂ molecules", "change_of_net_moment_muB": null}, "ground_state": {"method": "r²SCAN+rVV10", "program": "dft", "energy_above_hull_meV_per_atom": 0, "magnetic_order": "none"}, "notes_on_the_results": {"notes": ["Relaxing moves the nearest atoms: 6 Sr by 0.08 Å outwards on average.", "A learned potential (PET-OMat) gave DFT its first guess, and found no other low minimum by pushing the atoms around this vacancy.", "The remaining notes are on the crystal's structure and ground state.", "The ground state's bands, in r²SCAN+rVV10, touch or overlap only slightly, and that functional can close a real gap."]}, "run_times": {"this_property": ["The learned potential PET-OMat, relaxations of a supercell with a vacancy (49 atoms, 1 defect position): 23 s on 16 vCPUs (Intel Xeon).", "r²SCAN+rVV10 relaxation in a fixed cell, 2 runs (18 k-points): 3.7 min (49 atoms, 4 steps) and 4.0 min (50 atoms, 3 steps) on 16 vCPUs.", "r²SCAN+rVV10 single point, 3 runs: from 29 s (5 atoms, 1,200 k-points) to 5.0 min (49 atoms, 120 k-points) on 16 vCPUs, summing to 6.7 min.", "r²SCAN+rVV10 single point (5 atoms, 180 k-points): 16 s on 4 vCPUs (Intel Xeon).", "Together these used 4.0 vCPU-hours.", "Its runs, timed or not, include those on the perfect crystal, but not any shared ones behind its element's energy."]}}